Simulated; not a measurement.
{"formula": "Nb2O5", "space_group": "C2/m", "property": "Seebeck coefficient against doping and temperature", "of": {"carriers": "holes"}, "method": {"name": "Boltzmann equation at a constant relaxation time, on HSE06's bands with spin–orbit coupling, as our own script fitted them to its levels and r²SCAN's", "program": "The DFT code and BoltzTraP2 26.3.1", "known_error": "In our only tests with gaps over 1 eV in r²SCAN, on three oxides and TiCoSb, whose gaps reach 2.2 eV, it fell short of all 14 measured coefficients, typically by a third. Our checks add no k-points between the lines that a note describes, so a value can occasionally be off by several times what they show, above all where many bands cross near an edge, as in a supercell."}, "notes": ["Each mass is that of one parabolic band with as many holes and the same conductivity or Seebeck coefficient.", "While one sign of carrier conducts, the coefficient depends on how the relaxation time changes with energy, and not on its length. The second set of values has scattering in proportion to the density of states, which in doped crystals missed measurements by more, nearly always falling short, and sometimes had the wrong sign.", "Doping only moves the Fermi level in the static crystal's bands, which is crude at 10²¹ per cm³. Phonon drag and polarons are left out, and whether the crystal can be so doped or so heated isn't calculated.", "The remaining notes are on the crystal's structure and ground state.", "The gap in r²SCAN is typically 20 to 30% too narrow, by our tests."], "caution": "Some of these results are doubtful; see the notes after them.", "values": {"net_doping_per_cm3": [1e+18, 1e+19, 1e+20, 1e+21], "seebeck_coefficient_microvolt_per_K": {"300 K": [720, 522, 322, 110], "600 K": [758, 560, 361, 156], "900 K": [787, 589, 390, 189]}, "seebeck_coefficient_with_scattering_by_density_of_states_microvolt_per_K": {"300 K": [768, 570, 370, 150], "600 K": [780, 582, 381, 161], "900 K": [784, 586, 386, 173]}, "seebeck_coefficient_by_axis_microvolt_per_K": {"best conducting": {"300 K": [721, 522, 323, 111], "600 K": [759, 560, 361, 156], "900 K": [787, 589, 390, 189]}, "second": {"300 K": [692, 493, null, null], "600 K": [null, null, null, null], "900 K": [null, null, null, null]}, "third": {"300 K": [null, null, null, null], "600 K": [null, null, null, null], "900 K": [null, null, null, null]}}, "conductivity_over_relaxation_time_1e18_per_ohm_m_s": {"300 K": [0.0026, 0.026, 0.26, 2.8], "600 K": [0.0028, 0.028, 0.28, 2.9], "900 K": [0.0029, 0.029, 0.29, 3.0]}, "conductivity_over_relaxation_time_by_axis_1e18_per_ohm_m_s": {"best conducting": {"300 K": [0.0075, 0.075, 0.76, 8.2], "600 K": [0.0082, 0.082, 0.83, 8.7], "900 K": [0.0086, 0.086, 0.86, 8.8]}, "second": {"300 K": [0.00015, 0.0015, null, null], "600 K": [null, null, null, null], "900 K": [null, null, null, null]}, "third": {"300 K": [null, null, null, null], "600 K": [null, null, null, null], "900 K": [null, null, null, null]}}, "fermi_level_below_the_valence_band_top_eV": {"300 K": [-0.17, -0.11, -0.05, 0.04], "600 K": [-0.36, -0.24, -0.12, 0.03], "900 K": [-0.57, -0.39, -0.21, 0.0]}, "conductivity_mass_in_electron_masses": {"300 K": [11, 11, 11, 10], "600 K": [10, 10, 10, 9.6], "900 K": [9.7, 9.7, 9.7, 9.5]}, "seebeck_mass_in_electron_masses": {"300 K": [5.8, 5.8, 5.6, 4.0], "600 K": [3.9, 3.9, 3.8, 3.2], "900 K": [3.2, 3.2, 3.2, 2.9]}, "highest_power_factor_over_relaxation_time_1e10_W_per_m_K2_s": {"300 K": 4.2, "600 K": 7.2, "900 K": 11}, "doping_at_that_power_factor_per_cm3": {"300 K": 5e+20, "600 K": 8e+20, "900 K": 1e+21}, "seebeck_coefficient_at_that_power_factor_microvolt_per_K": {"300 K": 181, "600 K": 173, "900 K": 189}, "gap_of_these_bands_eV": 3.04}, "structure": {"cell": {"a": 28.752, "b": 3.8, "c": 17.712, "beta": 125.08}, "sites": [["Nb", "4i", 0.0203, 0, 0.3707], ["Nb", "4i", 0.0613, 0, 0.1015], ["Nb", "4i", 0.0751, 0, 0.9024], ["Nb", "4i", 0.1122, 0, 0.6332], ["Nb", "4i", 0.1548, 0, 0.3714], ["Nb", "4i", 0.2079, 0, 0.9021], ["Nb", "4i", 0.2476, 0, 0.6325], ["Nb", "4i", 0.3417, 0, 0.8994], ["O", "4i", 0.015, 0, 0.9403], ["O", "4i", 0.0246, 0, 0.7828], ["O", "4i", 0.0522, 0, 0.6481], ["O", "4i", 0.0652, 0, 0.5004], ["O", "4i", 0.0919, 0, 0.3687], ["O", "4i", 0.102, 0, 0.2238], ["O", "4i", 0.1298, 0, 0.0742], ["O", "4i", 0.1447, 0, 0.9132], ["O", "4i", 0.1689, 0, 0.7802], ["O", "4i", 0.1875, 0, 0.6371], ["O", "4i", 0.2082, 0, 0.5012], ["O", "4i", 0.23, 0, 0.3581], ["O", "4i", 0.2734, 0, 0.0615], ["O", "4i", 0.2855, 0, 0.9148], ["O", "4i", 0.3041, 0, 0.7764], ["O", "4i", 0.3311, 0, 0.6404], ["O", "4i", 0.3764, 0, 0.3557], ["O", "4i", 0.4114, 0, 0.0551], ["O", "4i", 0.4255, 0, 0.9113], ["O", "4i", 0.4808, 0, 0.6472]], "relaxed_in": "r²SCAN", "starting_structure": "a calculated one from the Materials Project"}, "ground_state": {"method": "r²SCAN", "program": "dft", "energy_above_hull_meV_per_atom": 0, "magnetic_order": "none"}, "notes_on_the_results": {"notes": ["The holes are so heavy that they may hop rather than move in bands, which the calculation assumes.", "The bands are r²SCAN's, corrected by a fit to HSE06's own levels at 33 k-points. Near the edges the fit misses a point that is left out of it by about 3 meV, on average.", "The bands have a gap of 3.04 eV, against a gap of 2.14 eV in r²SCAN with spin–orbit coupling.", "The sums count the calculated bands' states within 1.2 eV of the band edges, with BoltzTraP2's limit on the Fermi function's argument (fd._FD_XMAX) set to 60. For the second set, our script finds the mean squared velocity at each energy in bins of 0.005 meV, on up to eight randomly shifted k-meshes.", "BoltzTraP2 interpolated the bands from 286 k-points that symmetry leaves distinct, and misses further points near the edges by about 1 meV. The crystal's lattice planes lie up to 14.5 Å apart, so each k-point near a band edge was put on a line of 16 across the zone, at right angles to those planes. As a check, the sums were repeated with lines of half as many, and with a Fourier series that is smoother from one line to the next, each time with other random shifts. That changes the given tables of Seebeck coefficients and conductivities by 5% or less, with a coefficient's size taken as at least 86 μV/K and at most 500. Any that it changes by over 5%, or doesn't give, is null, as is an axis's coefficient wherever its conductivity is. So is any mass or power factor that rests on one, or itself changes by over 10%, or whose best doping isn't settled. The values along an axis are null wherever it conducts under 2% as well as the best, since the fit's errors of a few meV can exceed the bands' own dispersion along it.", "The values without an axis are for grains of all orientations side by side. In so low a symmetry the axes are the conductivity's principal ones, which are found anew at each doping and temperature. It can conduct under 5% as well along the second and along the third as it does at best, so the coefficient there is of little use.", "The highest power factor is sought among the dopings of 10¹⁷ to 10²¹ per cm³ that give the coefficient the carriers' own sign, and leave the Fermi level within 0.5 eV of the gap. At 900 K it is still rising at one of those limits."]}, "run_times": {"this_property": ["r²SCAN+SOC single point with band energies, 5 runs (56 atoms, 20 k-points): from 47 s (bands at 3 k-points) to 2.3 min (bands at 34 k-points) on 16 vCPUs (AMD EPYC), summing to 8.2 min.", "Gaussian-process model of a hybrid's correction to the bands, 3 runs: 1 to 2 s each on 4 vCPUs (AMD EPYC), summing to 4 s.", "HSE06+SOC single point with band energies, 5 runs (56 atoms, 5 k-points, bands at 6 k-points, light settings): 7.2 to 8.3 min each on 16 vCPUs (AMD EPYC), summing to 39 min.", "r²SCAN+SOC single point with band energies, 7 runs (56 atoms, 20 k-points): from 2.6 min to 3.2 min (both of those: bands at 34 k-points) on 16 vCPUs (Intel Xeon), summing to 19 min.", "BoltzTraP2, band interpolation and Boltzmann transport, 3 runs (56 atoms, 27 bands): from 19 s (150 irreducible k-points) to 28 s (286 irreducible k-points) on 4 vCPUs (AMD EPYC), summing to 69 s.", "Together these used 18 vCPU-hours."]}}